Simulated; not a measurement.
{"defect": "a dangling bond on Si, backed by three Si (a centre of the Pb family)", "passivant": "OH", "place": "0.8 Å into the Si₀.₇₅Ge₀.₂₅ from interface 2, strained Si₀.₇₅Ge₀.₂₅(110) under SiO₂", "stack": "SiO₂ on strained Si₀.₇₅Ge₀.₂₅(110)", "series": ["one dangling bond's passivants (at H124, a dangling bond on Si, backed by three Si (a centre of the Pb family)) in a stack of SiO₂ on strained Si₀.₇₅Ge₀.₂₅(110), by the passivant", "OH on the dangling bonds in a stack of SiO₂ on strained Si₀.₇₅Ge₀.₂₅(110)", "OH, at the dangling bond that H124 leaves in a stack of SiO₂ on Si(110), and in stacks of the same bonding, by the channel's share of Ge"], "model": "The clean cell has 231 atoms and is 10.9 × 11.5 Å in the plane. It repeats 19 Å of Si₀.₇₅Ge₀.₂₅ and 12 Å of amorphous SiO₂, with no vacuum. In the plane the Si₀.₇₅Ge₀.₂₅ has r²SCAN's lattice constant of Si (a = 5.444 Å). The alloy has its share of Ge in each plane, at random, but its atoms that bond to the film's anions are all Si, and so are those that bear H. Its band edges are those of a 16-atom cell, which in r²SCAN lay within 0.06 eV (about 10% of the gap) of the mean of six random 64-atom ones. The film is one small, fully bonded network of about 2.3 g/cm³, which stands in for the glass. The channel's atoms with one, two and three bonds to O number 10, 1 and 0 at interface 1, and 10, 0 and 0 at interface 2. The cell has the bonds of a model of SiO₂ on Si(110). That is one of 48 networks that were annealed by switching bonds under a model of springs, with six H atoms on chosen sorts of site. The learned potential PET-MAD relaxed the lowest, and r²SCAN chose among eight for a low energy, a clean gap, a small field in the channel and a usual density. The cell was aged until 47 anneals and pushes with PET-MAD proposed nothing that r²SCAN put 0.01 eV lower. r²SCAN then relaxed its atoms and its period. A real interface has many local structures, and this is only one.", "method": "Plane-wave PAW DFT in our DFT code, with waves that fade out about a cutoff of 510 eV and end at 561, the one k-point (¼, ¼, ¼) and 0.01 eV of Gaussian smearing. The meta-GGA r²SCAN and the screened hybrid HSE06 each relaxed all the atoms, at a fixed lattice. The learned potential PET-MAD, which knows no charge, relaxed 10 starts of the bare defect and 48 with the passivant, and proposed their forms. Rough neutral single points, and then the relaxed states' orbitals, suggested which charges could be stable with the Fermi level between about -1.6 and 2.5 eV on HSE06's scale below. No charge past ±4 was tried, nor past ±2 in a cell that differs from the clean one only by an O atom or an added H. r²SCAN relaxed the likeliest forms, and any that were built by rule, with the charge +1, 0 or −1 when bare and 0 with the passivant. In each charge that the passivated one held, it also relaxed any new form among the lowest two that another learned potential found from those forms and 32 or more distortions. For the passivated defect that search had two rounds, whose starts and forms are counted together, repeats included. The second had more and other distortions, and handed up to twice as many forms to r²SCAN. HSE06 relaxed the lowest of them, and further starts. Each charge's lowest state was then solved again with a free spin and a search for lower electronic states. A charge counts only if it stays at the defect, and its periodic images are removed by this study's own solution of Komsa and Pasquarello's model for layered dielectrics. The single points are only of the charges that HSE06 holds. So small a cell can't show a shallow level. A layer's band edges are calculated apart, in the same functional on a k-mesh, and lined up by the potential at its inner atoms. They are the bulk material's, and lack a thin layer's confinement, though a monolayer's are those of the lone sheet. A crystal's have r²SCAN's shift from spin–orbit coupling, which nothing else has, and a glass's lie in the tails of its bands. No energy has vibrations or temperature.", "known_errors": "Against 10 measured activation energies of H₂'s reaction with dangling bonds and of the H's loss, with zero-point terms, HSE06 was 0.35 eV off on average (16% of their size). That missed our marks, but beat predicting no change between like cases. The others' mean misses were: HISS 0.36 eV (17%), r²SCAN 0.39 eV (18%). At the Si and Ge of a channel, its barriers counted from H₂ in the gas were on average 0.33 eV too low (21%), and its energies to free an H atom 0.48 eV too high (18%). Some of the measured barriers count from H₂ dissolved in the oxide, which could move that first error by 0.1 eV (6%) either way. Those are all in Si, SiGe, SiC or SiO₂, and no other material's, passivant's or step's energy was checked. r²SCAN's anharmonic X–H stretches were on average 2.6% from 12 measured ones, some of them on free surfaces. That failed our check, as it did no better between like cases than predicting no change. Against 10 measured levels of dangling bonds at Si and SiC under SiO₂, HSE06 was 0.58 eV off on average (28% of the gap). That failed our check, as it did no better between like cases than predicting no change. On Si its +1/0 levels were on average 0.31 eV too low (28%), and its 0/−1 levels 0.13 eV too high (12%). On SiC those of a C adatom over a second-layer C, which may not be the measured centre, were 2.01 eV too high (62%). Against 46 measured levels of main-group defects in bulk crystals, placed in the middle of such stacks' channels, HSE06 gave a value for 43, and was 0.13 eV off on average (7% of the gap). That missed our marks, but beat predicting no change between like cases. Against 24 measured levels of transition metals placed likewise, HSE06 was 0.18 eV off on average (13% of the gap). That passed our check. Against 9 measured levels in insulators, which are less surely assigned, HSE06 gave a value for 7, and was 0.54 eV off on average (8% of the insulator's calculated gap), mostly too low. That missed our marks, but beat predicting no change between like cases. Against 36 measured valence offsets at insulators, HSE06 was 0.73 eV off on average (36% of their size), mostly too low. That missed our marks, but beat predicting no change between like cases. HSE06's isotropic hyperfine couplings were a median of 22% from 9 measured ones. That missed our marks, but beat predicting no change between like cases. A 4×4 k-mesh moved r²SCAN's formation energies of seven defects by up to 0.03 eV (about 1%) in a stack on Si that is 12 Å wide, and a Si vacancy's by 0.18 eV (about 5%) in one of 11 Å. The search for forms had one round unless the method says two, and it can miss a lower one, above all in a glass. After one round, a harder search put some charge over 0.1 eV lower in r²SCAN in 18 of 70 random defects, by 0.55 eV on average (19% of those formation energies) and up to 1.3. After two, a third round did so in 8 of 50 others, by 0.47 eV on average (23% of those formation energies) and up to 1.0. A state with fewer than two unpaired electrons had our DFT code's light search for lower electronic states, and its standard one lowered none of 180 such states. In 139 defects, VASP's r²SCAN levels on the same structures differed by 0.02 eV on average (0.8% of the first layer's HSE06 gap). In 73 cases drawn at random, a wider search from another seed found a passivated form over 0.1 eV lower in r²SCAN for 21, by up to 3.44 eV (74% of its binding energy). In 69 cases, VASP's r²SCAN binding energy on the same structures differed by 0.03 eV on average (0.5%).", "notes": ["The stack was built round an H atom at this site, so a larger passivant may have less room than one that was there as the insulator grew.", "In each charge the search preferred forms in which the passivant stays as a cap on that atom. One with other bonds can be lower.", "Bare: At a level outside the gap of Si₀.₇₅Ge₀.₂₅, one of the two charges would in time give its carrier to those bands. It stays at the defect here, since this thin cell's gap is wider or its own atoms hold it.", "With the passivant: No other charge was run, as no form had an orbital at the defect that could take one in that range. This cell can't show a shallow level.", "With the passivant: The defect may have further levels in its own layer's wider gap, since a charge whose orbital lies in the bands of Si₀.₇₅Ge₀.₂₅ can't be kept on it here."], "conventions": "Edges, levels and orbitals count from each functional's own valence edge of Si₀.₇₅Ge₀.₂₅, where that layer comes nearest to the bare defect. A built-in field makes that edge vary with depth, which moves any energy that changes the charge. A binding energy is what it takes to remove the passivant, and a reaction energy is negative where passivation gives energy off. An energy at an edge or at mid-gap has the Fermi level there in Si₀.₇₅Ge₀.₂₅, and each defect in its lowest held charge. Atoms keep their numbers in the clean stack, added ones follow those, and z runs across the layers. Each near atom is at its periodic image nearest the defect, so a bond may cross the cell's edge. An IAO charge is an atom's charge in our DFT code's intrinsic atomic orbitals.", "band_edges_eV": {"HSE06": {"Si₀.₇₅Ge₀.₂₅": {"valence": 0.0, "conduction": 0.9}, "amorphous SiO₂": {"valence": -3.87, "conduction": 3.61}}, "HISS": {"Si₀.₇₅Ge₀.₂₅": {"valence": 0.0, "conduction": 1.16}, "amorphous SiO₂": {"valence": -4.39, "conduction": 4.16}}, "TASK": {"Si₀.₇₅Ge₀.₂₅": {"valence": 0.0, "conduction": 0.82}, "amorphous SiO₂": {"valence": -3.63, "conduction": 4.87}}, "r²SCAN": {"Si₀.₇₅Ge₀.₂₅": {"valence": 0.0, "conduction": 0.55}, "amorphous SiO₂": {"valence": -3.26, "conduction": 3.1}}, "G₀W₀ from HSE06, in the bulk crystal, on HSE06's scale, with no like correction to the defect's levels": {"known_error": "G₀W₀'s edges aren't shown to be better than the hybrids'. It has no vertex terms or vibrations, its gap of Si is 1.41 eV, or 26% over the 1.12 measured at room temperature, and a start from r²SCAN made seven crystals' gaps 6 to 15% narrower.", "Si₀.₇₅Ge₀.₂₅": {"valence": -0.55, "conduction": 0.61}}}, "binding_energy_eV": {"against a free OH radical": {"with both in charge 0": {"HSE06": 4.28, "HISS": 4.39, "r²SCAN": 4.39}, "at the valence edge": {"HSE06": 4.28, "HISS": 4.38, "r²SCAN": 4.39}, "at mid-gap": {"HSE06": 4.28, "HISS": 4.39, "r²SCAN": 4.39}, "at the conduction edge": {"HSE06": 4.24, "HISS": 4.39, "r²SCAN": 4.39}}}, "reaction_energy_at_mid-gap_eV": {"exchanging atoms with O₂ molecules and H₂ molecules": {"HSE06": -3.89, "HISS": -4.17, "r²SCAN": -3.94}, "from H₂O, giving off 1/2 H₂": {"HSE06": -1.28, "HISS": -1.41, "r²SCAN": -1.46}}, "effect on the gap of Si₀.₇₅Ge₀.₂₅": {"bare, it has a deep level in the gap; with the passivant, it is neutral across the gap": ["HSE06", "HISS"], "bare, it is neutral across the gap; with the passivant, it is neutral across the gap": ["r²SCAN"]}, "lowest_held_charges_as_the_Fermi_level_rises_through_that_gap": {"bare": {"HSE06": ["0", "−1"], "HISS": ["+1", "0"], "TASK": ["0", "−1"], "r²SCAN": ["0"]}, "passivated": {"HSE06": ["0"], "HISS": ["0"], "r²SCAN": ["0"]}}, "charge_transition_levels_eV": {"bare": {"+1/0": {"HSE06": -0.04, "HISS": 0.02, "TASK": -0.26, "r²SCAN": -0.23}, "0/−1": {"HSE06": 0.85, "HISS": 1.17, "TASK": 0.77, "r²SCAN": 0.62}}, "passivated": "No deep level was found."}, "agreement_of_the_functionals": {"spread_of_the_binding_energy_at_mid-gap": "0.11 eV, or 3% of HSE06's binding energy", "all_give_the_reaction_with_the_elements_one_sign": true, "all_give_one_effect_on_the_gap": false}, "bare_at_mid-gap_in_HSE06": [{"charge": "0", "net_spin_moment_mu_B": 1, "atoms": [{"atom": "Si8", "bonds_angstrom": {"Si19": 2.323, "Si4": 2.329, "Si9": 2.335}, "bond_angles_degrees": [109.1, 110.1, 116.6], "iao_charge": -0.09, "iao_charge_in_the_clean_stack": 0.01}], "largest_move_of_a_host_atom_angstrom": {"within 5 Å": 0.05, "beyond": 0.05}, "hirshfeld_spins": {"Si8": 0.55}, "hyperfine_couplings_MHz": [{"atom": "Si8", "isotope": "Si-29", "isotropic": -291.6, "principal_values": [-430.7, -222.7, -221.3]}, {"atom": "Si13", "isotope": "Si-29", "isotropic": -31.0, "principal_values": [-39.4, -27.5, -26.1]}, {"atom": "Ge17", "isotope": "Ge-73", "isotropic": -17.1, "principal_values": [-21.1, -15.4, -14.9]}, {"atom": "Si19", "isotope": "Si-29", "isotropic": 11.1, "principal_values": [9.9, 10.3, 13.0]}], "localised_orbitals": [{"eV": -0.23, "spin": "up", "filling": 1.0, "share_on_the_near_atoms": 0.58, "largest_shares": {"Si8": 0.28, "Ge35": 0.04}}, {"eV": 1.17, "spin": "down", "filling": 0.0, "share_on_the_near_atoms": 0.67, "largest_shares": {"Si8": 0.34}}], "included_correction_for_periodic_images_eV": 0.0}], "passivated_in_HSE06": [{"charge": "0", "net_spin_moment_mu_B": 0, "atoms": [{"atom": "O232", "bonds_angstrom": {"H233": 0.964, "Si8": 1.633}, "bond_angles_degrees": [119.4], "iao_charge": -0.82}, {"atom": "H233", "bonds_angstrom": {"O232": 0.964}, "iao_charge": 0.39}, {"atom": "Si8", "bonds_angstrom": {"O232": 1.633, "Si4": 2.331, "Si9": 2.355, "Si19": 2.357}, "bond_angles_degrees": [99.7, 108.1, 108.5, 110.0, 113.6, 116.6], "iao_charge": 0.49, "iao_charge_in_the_clean_stack": 0.01}], "new_bonds_angstrom": {"Si8–O232": 1.63, "O232–H233": 0.96}, "largest_move_of_a_host_atom_angstrom": {"within 5 Å": 0.21, "beyond": 0.15}, "included_correction_for_periodic_images_eV": 0.0, "near_atoms_angstrom": {"O232": [0.05, 0.25, -0.4], "H233": [0.87, -0.26, -0.48], "Si8": [-0.92, 0.01, 0.89], "O200": [2.01, -1.73, -0.29], "O219": [2.21, 1.8, -0.41], "Si19": [0.36, 0.02, 2.87], "Si9": [-2.14, -2.0, 0.79], "Si4": [-2.15, 1.99, 0.82], "O169": [0.38, -1.95, -2.31], "O192": [-2.38, -0.13, -1.97], "Si144": [1.3, -2.81, -1.28], "O196": [0.38, 2.37, -2.37], "Si135": [1.37, 2.92, -1.22], "O216": [-2.82, 2.14, -0.7], "Si12": [3.09, -1.84, 0.98], "Si6": [3.06, 1.91, 1.01], "O184": [-3.01, -2.23, -0.59], "O174": [0.33, -3.79, -0.44], "O173": [0.5, 3.8, -0.18], "Si147": [0.61, -1.5, -3.85], "O208": [1.84, -0.49, -3.88]}}], "hydrogen's_vibrations_in_r²SCAN": {"charge": "0", "stretches_with_only_that_bond's_atoms_moving_per_cm": [{"bond": "O232–H233", "length_angstrom": 0.966, "with_H": {"harmonic": 3672, "anharmonic_fundamental": 3448}, "with_D": {"harmonic": 2673, "anharmonic_fundamental": 2555}}]}, "higher_forms_with_the_passivant": {"charge 0": {"r²SCAN": [{"eV_higher": 0.04, "net_spin_moment_mu_B": 0, "new_bonds_angstrom": {"Si8–O232": 1.63, "O232–H233": 0.97}}]}}, "run_times": ["r²SCAN relaxation in our DFT code, 10 runs (230 to 232 atoms): 51 to 497 s each on 16 vCPUs (AMD EPYC, Intel Xeon, Intel Xeon Platinum 8488C).", "search of the defect's forms with the learned potential PET-MAD, 3 runs (230 to 232 atoms): 148 to 475 s each on 16 vCPUs (AMD EPYC, Intel Xeon).", "r²SCAN single point with a search for lower states in our DFT code, 5 runs (230 to 232 atoms): 142 to 270 s each on 16 vCPUs (AMD EPYC, Intel Xeon).", "r²SCAN rough single points on the proposed forms in our DFT code, 5 runs (230 to 232 atoms): 24 to 281 s each on 16 vCPUs (AMD EPYC, Intel Xeon).", "HSE06 relaxation in our DFT code, 2 runs (231 to 232 atoms): 279 to 482 s each on 16 vCPUs (AMD EPYC, Intel Xeon).", "HSE06 single point with a search for lower states in our DFT code, 4 runs (230 to 231 atoms): 31 to 38 s each on one H200.", "HSE06 relaxation in our DFT code, 3 runs (230 atoms): 19 to 24 s each on one H200.", "HISS single point with a search for lower states in our DFT code, 4 runs (230 to 231 atoms): 48 to 65 s each on one H200.", "TASK single point with a search for lower states in our DFT code, 4 runs (230 to 231 atoms): 124 to 310 s each on 16 vCPUs (AMD EPYC, Intel Xeon).", "relaxations with a learned potential, and not DFT, 2 runs (232 atoms): 6 to 12 s each on one shared H100.", "HSE06 single point with a search for lower states in our DFT code (232 atoms): 508 s on 32 vCPUs (AMD EPYC).", "HISS single point with a search for lower states in our DFT code (232 atoms): 1,080 s on 32 vCPUs (Intel Xeon).", "r²SCAN displacements of hydrogen in our DFT code (232 atoms): 271 s on 16 vCPUs (AMD EPYC)."]}